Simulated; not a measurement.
{"formula": "Nb2CrMn3", "space_group": "R-3m", "property": "Bader charges", "method": {"name": "r²SCAN, with Bader's analysis of the density", "program": "our DFT code", "known_error": "In our tests on over 100 crystals, our DFT code's and VASP's mean charges of an element differed by 0.01 e in the median, and by about 0.3 e at most, in perchlorates, where our DFT code's match a calculation with all the electrons."}, "notes": ["A Bader charge is not an oxidation state: in a salt it's usually smaller, and in an alloy it also counts how the atoms share the space.", "Our own script averages the atoms' charges, and gives any maximum of the density on a bond between two like atoms of a non-metal or metalloid to those atoms.", "Electrons between the atoms, as in an electride, count as an atom's unless the density has a maximum there.", "The remaining notes are on the crystal's structure and ground state.", "r²SCAN puts the magnetic metals Cr, Fe and Co too low in energy beside many of their compounds, so one that has been made can seem unstable, most of all where that element is among its competing phases.", "r²SCAN can give a metal moments that are too large, or that the real one lacks, and can choose the wrong order."], "structure": {"cell": {"a": 5.013, "c": 11.71}, "sites": [["Nb", "6c", 0, 0, 0.3747], ["Cr", "3a", 0, 0, 0], ["Mn", "9d", 0.5, 0, 0.5]], "relaxed_in": "r²SCAN", "starting_structure": "a calculated one from the Alexandria database"}, "values": {"mean_charges_e": {"Nb": 0.74, "Cr": -0.15, "Mn": -0.44}, "mean_basin_volumes_Å3": {"Nb": 15.5, "Cr": 13.0, "Mn": 13.6}}, "ground_state": {"method": "r²SCAN", "program": "our DFT code", "energy_above_hull_meV_per_atom": 48, "magnetic_order": "ferrimagnetic"}, "run_times": {"this_property": ["Our DFT code, r²SCAN single point with Bader charges (6 atoms, 10×10×10 k-mesh, spin-polarised): 55 s on 4 vCPUs (AMD EPYC)."]}}